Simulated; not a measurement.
{"formula": "MnIr6Al5", "space_group": "Cmmm", "property": "surface energy and work function", "of": {"face": "(1 0 0)", "termination": "MnIr6Al5, with MnIr6Al5 at 2.12 Å beneath it as cut"}, "method": {"name": "r²SCAN on a slab", "program": "dft", "known_error": "In our r²SCAN tests on four faces of Fe and Ni, work functions were 0.25 to 1.0 eV too low, and Fe's mean surface energy matched measurement; other magnets' are untested."}, "notes": ["The slab was started in the crystal's magnetic order, and no other was tried at the face.", "The surface stress is rough: in our test on one face of a metal, it went from 0.8 to 1.9 N/m with the mesh and the thickness.", "The moments are sizes, for each element's outermost atoms, however deep those lie. Each is within a sphere whose radius is about 0.4 of its atom's shortest bond, so a change in that bond at the face changes the value by that alone.", "The cut breaks 26.2 Ir–Al (2.58 to 2.60 Å), 15.7 Ir–Ir (2.96 to 3.02 Å), 10.5 Al–Al (3.00 to 3.04 Å), 5.2 Mn–Al (2.98 Å) and 5.2 Mn–Ir (2.62 Å) bonds per nm², for the two new faces together.", "The slab is bare and stoichiometric. A learned potential (PET-OMat) chose its cut and starting positions, from which r²SCAN relaxed it. A reconstruction may have been missed, and no other thickness was tried.", "The values leave out spin–orbit coupling.", "The remaining notes are on the crystal's structure and ground state.", "r²SCAN can give a metal moments that are too large, or that the real one lacks, and can choose the wrong order."], "caution": "The crystal's structure or ground state is in some doubt; see the notes after the results.", "structure": {"cell": {"a": 4.243, "b": 12.729, "c": 6.007}, "sites": [["Mn", "2a", 0, 0, 0], ["Ir", "4l", 0, 0.5, 0.2553], ["Ir", "8n", 0, 0.1686, 0.2513], ["Al", "2d", 0, 0, 0.5], ["Al", "4i", 0, 0.3355, 0], ["Al", "4j", 0, 0.3332, 0.5]], "relaxed_in": "r²SCAN", "starting_structure": "a calculated one from the Alexandria database", "slab": {"atoms": 60, "thickness_A": 10.6, "surface_cell": {"a": 6.01, "b": 12.73, "gamma": 90.0}}}, "values": {"surface_energy_J_per_m2": 2.28, "work_function_eV": 5.05, "tensile_surface_stress_averaged_over_directions_N_per_m": 4.4, "outer_atoms_move_out_from_slab_middle_A": {"Ir": -0.11, "Al": 0.09, "Mn": 0.18}, "moment_within_spheres_of_topmost_atoms_μB": {"Mn": 4.03}, "their_moment_within_spheres_in_the_crystal_μB": {"Mn": 3.87}}, "ground_state": {"method": "r²SCAN", "program": "dft", "energy_above_hull_meV_per_atom": 0, "magnetic_order": "ferromagnetic", "kind_of_order_is_decided_in_this_method": false}, "notes_on_the_results": {"notes": ["The remaining notes are on the crystal's structure and ground state.", "The magnetic order is undecided, since the lowest states are too close to rank with confidence."]}, "run_times": {"this_property": ["The learned potential PET-OMat, first guess at the structure, which DFT may not use (12 atoms): 10 s on 4 vCPUs (AMD EPYC).", "The learned potential PET-OMat, screening and relaxations of candidate slabs, 4 runs: from 18 s (at most 96 atoms, 1 face) to 2.7 min (at most 96 atoms, 13 faces) on 16 vCPUs (Intel Xeon), summing to 4.2 min.", "r²SCAN relaxation in a fixed cell, 5 runs (spin-polarised, cell with vacuum): from 65 s (24 atoms, 54 k-points, 5 steps) to 3.0 min (48 atoms, 30 k-points, 4 steps) on 16 vCPUs (Intel Xeon), summing to 9.4 min.", "r²SCAN single point, 10 runs (spin-polarised): from 55 s (24 atoms, 117 k-points, cell with vacuum) to 5.3 min (48 atoms, 63 k-points, cell with vacuum) on 16 vCPUs (Intel Xeon), summing to 24 min.", "Together these used 10 vCPU-hours.", "These runs were for 5 cuts of its faces together."]}}